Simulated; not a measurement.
{"material": "amorphous Zn₆₉In₁₆Mg₁₅ oxide", "family": "amorphous oxide semiconductors", "design": {"base": "Zn", "second": "In", "second_percent": 16, "third": "Mg", "third_percent": 15, "fourth": null, "fourth_percent": 0}, "nominal_atomic_percent": {"In": 7.69, "Mg": 7.21, "O": 51.92, "Zn": 33.17}, "method": "One cell of this glass, which learned potentials quenched from the melt and DFT then relaxed. One cell's values scatter about the glass's. Springs kept the hot anions from pairing. So fast a quench leaves more disorder than a real glass has, and the composition may really crystallise or unmix. VASP then calculated the cells in r²SCAN+rVV10 at one k-point, without spin. A cell counts as relaxed if no force is over 0.15 eV/Å. A learned potential proposes how the ions follow a strain or a field, and directions in which it slides are pinned. That can leave one cell's modulus a fifth too high. The moduli are Voigt's averages, an upper bound. Neighbours are counted within 1.32 times the cation's usual distance to its three nearest anions, and their means are over the cations. The mean bond length averages each kind of bond's median. The formation energy is from the elements' crystals and molecules, whose runs had their own cutoff and k-meshes, with no correction. The electrons' responses are plain r²SCAN's. ε∞ is from our DFT code, by perturbation theory on a 3×3×3 mesh, with the cells as VASP had relaxed them. The ions' part of κ is VASP's, with Born charges from a finite field at one k-point. The spectrum is VASP's, of independent electrons on a 3×3×3 mesh, with the empty bands raised by HSE06's shift. Tauc's line is fitted where α is 30,000 to 200,000 per cm, and no gap is given where it ends well below the cells' lowest transitions. The index is at 633 nm, from our DFT code's ε∞, with that spectrum's dispersion.", "check_against_measurements": {"summary": "Against measurements on dense films and bulk glasses of oxides and oxynitrides, this method's mean error, and its root-mean-square error in a change, were: density 1% low and 5% (45 cases); Young's modulus 18% low and 21% (29 cases); index 1% high and 3% (34 cases); dielectric constant κ 3% low and 37% (76 cases); Tauc gap 13% low and 23% (31 cases, and 1 with no value). Over amorphous materials of all sorts, they were 1% high and 2% for 50 bond lengths, and 1% high and 13% for 53 coordination numbers. No formation energy or thermal conductivity was compared. Those cases had ε∞ from VASP's finite field at one k-point, so the index and κ with our DFT code's ε∞ haven't been compared with measurements.", "properties": {"density": {"bar": "met", "least_change_taken_as_resolved": "12%"}, "Young's modulus": {"bar": "missed, with an error in a change of 21% (23% among films), against a bar of 11% and 64% for predicting no change", "least_change_taken_as_resolved": "26%"}, "refractive index": {"bar": "missed, with an error in a change of 4.1% among films, against a bar of 3.5% and 19% for predicting no change", "least_change_taken_as_resolved": "7%"}, "dielectric constant κ": {"bar": "missed, with an error in a change of 37% (45% among films), against a bar of 15% and 90% for predicting no change", "least_change_taken_as_resolved": "57%"}, "mean bond length": {"bar": "missed, with an error in a change of 2.7% among films, against a bar of 2% and 22% for predicting no change", "least_change_taken_as_resolved": "4%"}, "mean coordination number": {"bar": "missed, with an error in a change of 13% (15% among films), against a bar of 10% and 69% for predicting no change", "least_change_taken_as_resolved": "17%"}}}, "atoms_in_the_cell": {"In": 8, "Mg": 7, "O": 52, "Zn": 33}, "density_g_per_cm3": 5.602, "youngs_modulus_gpa": 99.829, "mean_coordination": 4.625, "mean_bond_length_angstrom": 2.037, "formation_energy_ev_per_atom": -1.757, "static_dielectric_constant": 13.906, "refractive_index": 2.108, "bulk_modulus_gpa": 89.795, "shear_modulus_gpa": 37.966, "electronic_dielectric_constant": 4.185, "hse06_gap_between_levels_at_gamma_ev": 2.443, "failures": [], "structure_from_the_learned_potential": {"cubic_cell_side_angstrom": 10.69, "positions_angstrom": {"In": [[9.739, 0.271, 2.533], [7.38, 2.851, 3.601], [0.204, 6.919, 6.78], [3.949, 8.357, 3.608], [0.343, 9.42, 9.081], [7.535, 2.3, 6.836], [0.662, 6.208, 9.861], [8.317, 7.265, 9.041]], "Mg": [[7.62, 5.217, 6.146], [1.325, 5.713, 2.236], [8.047, 10.098, 7.838], [5.447, 5.422, 3.306], [3.032, 6.45, 8.19], [5.563, 2.601, 0.875], [2.6, 9.052, 6.621]], "O": [[4.104, 9.202, 8.032], [6.671, 6.254, 4.627], [2.641, 2.015, 4.289], [1.874, 6.971, 0.72], [8.419, 3.556, 5.317], [0.885, 8.678, 5.56], [4.785, 6.916, 2.23], [4.542, 6.5, 9.514], [1.951, 5.651, 6.59], [9.471, 8.562, 7.53], [4.703, 1.346, 2.206], [6.248, 0.913, 7.944], [8.847, 8.872, 4.427], [8.752, 4.078, 2.578], [7.077, 9.009, 9.227], [0.196, 0.692, 4.237], [10.047, 1.635, 1.068], [9.89, 5.808, 8.336], [7.584, 5.454, 10.052], [2.216, 7.002, 3.516], [10.613, 9.142, 2.198], [9.558, 0.174, 9.061], [10.395, 4.72, 0.285], [1.609, 10.618, 7.617], [7.003, 1.231, 0.423], [8.854, 0.614, 6.428], [4.218, 0.998, 10.007], [5.965, 2.091, 5.062], [7.824, 0.774, 3.226], [7.715, 7.093, 1.794], [0.753, 3.963, 3.368], [5.039, 3.626, 9.977], [6.175, 3.98, 2.181], [2.802, 9.765, 2.54], [10.228, 6.52, 2.881], [1.855, 10.023, 10.484], [0.779, 2.52, 6.648], [1.529, 7.731, 8.318], [6.705, 9.296, 6.219], [3.568, 2.742, 7.198], [3.93, 7.647, 5.646], [7.071, 6.724, 7.36], [5.84, 9.394, 3.265], [6.259, 4.054, 7.224], [5.162, 9.358, 0.463], [9.341, 6.219, 5.508], [4.095, 4.573, 4.446], [2.177, 4.843, 9.111], [8.798, 2.677, 8.626], [9.977, 7.88, 10.266], [2.919, 4.531, 1.543], [3.637, 10.543, 5.475]], "Zn": [[5.773, 7.448, 6.064], [5.167, 10.338, 6.808], [6.312, 0.185, 1.985], [7.656, 5.115, 1.298], [4.831, 3.551, 5.919], [5.978, 5.072, 8.961], [9.768, 4.897, 4.087], [3.239, 4.048, 10.436], [2.947, 3.53, 3.164], [0.461, 7.976, 3.815], [2.475, 1.296, 6.454], [7.259, 10.064, 4.525], [3.018, 10.531, 9.026], [2.894, 5.995, 4.997], [3.699, 0.017, 0.993], [10.132, 10.054, 5.606], [9.551, 7.645, 1.408], [8.23, 7.092, 3.707], [1.595, 8.814, 1.227], [8.777, 1.461, 10.292], [3.748, 6.463, 0.699], [6.171, 8.179, 1.607], [1.883, 3.884, 7.439], [0.616, 2.586, 4.727], [10.36, 3.401, 1.659], [5.247, 8.307, 9.352], [4.508, 1.165, 4.15], [2.015, 0.201, 3.829], [6.092, 0.034, 9.862], [8.283, 7.927, 6.121], [9.168, 4.329, 9.449], [4.842, 2.263, 8.588], [10.225, 1.478, 7.71]]}}, "structure_relaxed_by_dft": {"cubic_cell_side_angstrom": 10.653, "positions_angstrom": {"In": [[9.68, 0.248, 2.537], [7.346, 2.843, 3.578], [0.208, 6.888, 6.751], [3.935, 8.337, 3.619], [0.352, 9.389, 9.043], [7.512, 2.283, 6.795], [0.678, 6.178, 9.823], [8.292, 7.245, 9.016]], "Mg": [[7.595, 5.197, 6.119], [1.333, 5.696, 2.237], [8.012, 10.063, 7.818], [5.418, 5.411, 3.294], [3.037, 6.416, 8.135], [5.545, 2.614, 0.878], [2.594, 9.008, 6.608]], "O": [[4.089, 9.192, 8.014], [6.644, 6.238, 4.613], [2.625, 1.988, 4.306], [1.878, 6.936, 0.717], [8.407, 3.546, 5.289], [0.892, 8.635, 5.546], [4.763, 6.9, 2.225], [4.528, 6.482, 9.466], [1.932, 5.614, 6.562], [9.438, 8.538, 7.495], [4.668, 1.371, 2.2], [6.235, 0.905, 7.917], [8.823, 8.856, 4.39], [8.73, 4.047, 2.556], [7.056, 8.981, 9.211], [0.178, 0.682, 4.233], [10.041, 1.607, 1.074], [9.862, 5.789, 8.302], [7.571, 5.447, 10.016], [2.213, 6.993, 3.5], [10.587, 9.11, 2.184], [9.517, 0.161, 9.038], [10.365, 4.694, 0.272], [1.593, 10.578, 7.571], [6.973, 1.245, 0.429], [8.811, 0.607, 6.406], [4.183, 1.049, 9.974], [5.955, 2.062, 5.051], [7.778, 0.776, 3.212], [7.689, 7.088, 1.768], [0.763, 3.957, 3.365], [5.047, 3.641, 9.946], [6.15, 3.982, 2.18], [2.793, 9.733, 2.53], [10.19, 6.492, 2.862], [1.851, 10.023, 10.45], [0.756, 2.511, 6.635], [1.54, 7.703, 8.285], [6.69, 9.252, 6.211], [3.553, 2.718, 7.176], [3.9, 7.593, 5.665], [7.034, 6.674, 7.361], [5.807, 9.37, 3.27], [6.239, 4.027, 7.187], [5.14, 9.364, 0.469], [9.302, 6.203, 5.492], [4.081, 4.544, 4.425], [2.186, 4.824, 9.077], [8.743, 2.656, 8.591], [9.961, 7.858, 10.215], [2.899, 4.497, 1.537], [3.636, 10.457, 5.428]], "Zn": [[5.737, 7.411, 6.081], [5.149, 10.308, 6.783], [6.267, 0.176, 1.97], [7.644, 5.099, 1.286], [4.802, 3.529, 5.893], [5.973, 5.077, 8.918], [9.721, 4.882, 4.07], [3.224, 3.986, 10.399], [2.932, 3.49, 3.157], [0.457, 7.961, 3.796], [2.458, 1.29, 6.399], [7.225, 10.044, 4.522], [3.01, 10.537, 8.982], [2.871, 5.954, 4.97], [3.645, 0.058, 0.986], [10.104, 10.009, 5.614], [9.529, 7.616, 1.387], [8.199, 7.076, 3.677], [1.608, 8.778, 1.212], [8.75, 1.451, 10.272], [3.751, 6.407, 0.687], [6.14, 8.155, 1.588], [1.867, 3.854, 7.424], [0.577, 2.576, 4.718], [10.351, 3.38, 1.653], [5.223, 8.286, 9.327], [4.498, 1.128, 4.134], [1.989, 0.19, 3.812], [6.061, 0.053, 9.821], [8.245, 7.897, 6.089], [9.138, 4.301, 9.402], [4.861, 2.29, 8.55], [10.191, 1.468, 7.699]]}}, "run_times": ["r²SCAN response to a field in our DFT code, 4 runs (100 to 104 atoms): 26 to 34 s each on one H100."]}